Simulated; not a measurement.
{"formula": "MgZnSe2", "space_group": "Pmn2_1", "property": "point defect", "of": {"defect": "Mg vacancy"}, "method": {"name": "HSE06 supercell at one k-point, with the atoms held where r²SCAN+rVV10 left them after a search in PBEsol, and corrected for its size", "program": "VASP 6.6.1, with our DFT code for the band gap and the permittivities, and pydefect 0.10.1 for the correction", "known_error": "This sort of defect wasn't checked systematically, but donors' levels deeper than 0.1 eV were 0.3 eV from measured ones on average, and anion vacancies' 0.5 eV; it binds localised holes less deeply than our study in r²SCAN, by up to 2 eV in the widest gaps."}, "notes": ["Charges from +4 to −2 were calculated, in a supercell of 48 atoms whose images lie 10.0 Å apart. There, at one mean-value k-point, away from Γ, VASP relaxed 50 defect structures with PBEsol, and then, with r²SCAN+rVV10, the best at each charge that the defect held. A relaxation stops, often at its first step in the second functional, once it is predicted to gain under 4 meV more in the first or 8 meV in the second, and that gain is counted. One that runs out of steps may have up to 50 meV left. The size correction (after Kumagai and Oba) uses a static permittivity of 7.8 to 8.0 by axis.", "VASP then ran HSE06 on six of the defect's structures and on the perfect cell, with the atoms held. Those are the states that were stable in r²SCAN or might become so, and the hybrid hasn't tested any other charge. The valence-band top is the perfect cell's highest level, moved by r²SCAN's step from its k-point to the true top, and the gap of 3.0 eV is HSE06's by our DFT code.", "At a charge of 0 or above, the vacancy's holes can bond the anions around it in many ways. So further starting structures brought those anions together, or moved one towards the empty site. The most promising new structures, if any, were also relaxed in r²SCAN+rVV10, and count where it finds them clearly lower. A still lower one isn't ruled out.", "The remaining notes are on the crystal's structure and ground state.", "The gap in r²SCAN+rVV10 is typically 20 to 30% too narrow, by our tests."], "caution": "Some of these results are doubtful; see the notes after them.", "values": {"host_band_gap_eV": 2.98, "stable_charges": [2, 0, -1, -2], "further_charges_may_be_stable": true, "transition_levels": [{"charges": "+2/0", "above_valence_band_eV": 0.77, "below_conduction_band_eV": 2.21}, {"charges": "0/-1", "above_valence_band_eV": 1.0, "below_conduction_band_eV": 1.98}, {"charges": "-1/-2", "above_valence_band_eV": 1.11, "below_conduction_band_eV": 1.87}]}, "structure": {"cell": {"a": 4.08, "b": 8.203, "c": 5.783}, "sites": [["Mg", "2a", 0, 0.1315, 0], ["Zn", "2a", 0, 0.6188, 0.004], ["Se", "2a", 0, 0.3832, 0.264], ["Se", "2a", 0, 0.8679, 0.2374]], "relaxed_in": "r²SCAN+rVV10", "starting_structure": "a calculated one from the Alexandria database"}, "ground_state": {"method": "r²SCAN+rVV10", "program": "our DFT code", "energy_above_hull_meV_per_atom": 25, "magnetic_order": "none"}, "notes_on_the_results": {"notes": ["As the Fermi level rises through the gap, the defect's charge goes from +2 to 0, then −1, then −2. (+2/0) lies 0.77 eV above the valence-band top and 2.21 eV below the conduction-band bottom. It takes more than one electron at once, and there the charge +1 lies at most 0.77 eV higher (which is what a free hole adds to the charge of 0), so the size of any negative U isn't known. (0/−1) lies 1.00 eV above the valence-band top and 1.98 eV below the conduction-band bottom. (−1/−2) lies 1.11 eV above the valence-band top and 1.87 eV below the conduction-band bottom.", "Counting from the valence-band top, the study from r²SCAN+rVV10's energies, in the same gap, has (+2/−1) unsettled at 0.58 eV; (−1/−2) at 1.50 eV. That study's energy at a charge of −1 isn't plain r²SCAN's, whose self-interaction tends to spread a carrier. The trapped hole's energy is taken from its orbital, as calculated in the same structure without that carrier.", "At a charge of −2, its 4 nearest Se (at first 2.55 Å away) move about 0.15 Å inwards. At a charge of −1, with one unpaired electron and 69% of the atoms' spin on one Se, its 4 nearest Se (at first 2.55 Å away) move by up to 0.1 Å outwards and 0.2 Å inwards. At a charge of 0, one Se atom nearby moves 1.3 Å towards the site, and then has 1 Se at 2.44 Å and 2 Mg at 2.67 Å. At a charge of +2, one Se atom nearby moves 3.2 Å, into the empty site, and then has 3 Se at 2.54 to 2.65 Å.", "With self-interaction taken out, the study in r²SCAN traps a hole 1.50 eV from the valence-band top, at a charge of −1. Methods can differ by half an eV or more on such a carrier, even on one structure.", "At a charge of +2 it has in effect become Se on Mg's site beside a vacancy of Se. No barrier to that change was calculated, so a plain vacancy may persist, with other levels. Only the nearest neighbours are listed, so longer bonds may be left out.", "The charge −1 is stable by only 0.06 eV, which is within this method's error, so it may not be stable at all. HSE06 often makes so wide a gap too narrow, by a few tenths of an eV or, in the widest, by over 2 eV, so levels may lie further from one edge or both than is given, and one just inside the true gap may be missed.", "Another form of this crystal is 1 meV per atom lower, so this one may be unstable to a distortion that this supercell can't hold."]}, "run_times": {"this_property": ["Our DFT code, r²SCAN single point, 2 runs (8 atoms): 10 s (48 k-points) and 13 s (210 k-points) on 4 vCPUs.", "Our DFT code, r²SCAN single point with band energies, 3 runs (8 atoms): from 6 s (48 k-points, bands at 4 k-points) to 13 s (48 k-points, bands at 87 k-points) on 4 vCPUs (AMD EPYC), summing to 26 s.", "Our DFT code, HSE06 single point (8 atoms, 64 k-points): 44 s on 16 vCPUs (Intel Xeon).", "Our DFT code, r²SCAN DFPT Γ-point phonons, permittivity and Born charges with their ground state (8 atoms, 80 k-points, 350-point k-mesh for the density and further k-points of its own for the field's response): 2.2 min on 4 vCPUs (AMD EPYC 9R45).", "pydefect, finite-size charge corrections, 60 runs: 1 to 3 s each on 4 vCPUs (AMD EPYC), summing to 2.1 min.", "Its runs, timed or not, include those on the perfect crystal, and the semilocal search for the defect's structures."]}}